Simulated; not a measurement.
{"formula": "ScZr2N3", "space_group": "P-3m1", "property": "surface energy and work function", "of": {"face": "(1 0 -1 1)", "terminations": ["N, with Zr at 0.44 Å, N at 0.87 Å and Sc at 1.31 Å beneath it as cut", "Zr, with N at 0.44 Å and Sc at 0.88 Å beneath it as cut"]}, "method": {"name": "r²SCAN on a slab", "program": "dft", "known_error": "In our r²SCAN tests, work functions were 0.2 eV too low on average and up to 0.7 (37 faces of 16 crystals), and five elements' mean surface energies within 21% of measurement; compounds' are untested."}, "notes": ["The surface stress is rough: in our test on one face of a metal, it went from 0.8 to 1.9 N/m with the mesh and the thickness.", "The slab's two sides differ, so its energy and stress are their means, and any pair of numbers is in the order of the terminations.", "The slab is bare and stoichiometric. A learned potential (PET-OMat) chose its cut and starting positions, from which r²SCAN relaxed it, with its middle held. A reconstruction may have been missed, and no other thickness was tried."], "structure": {"cell": {"a": 3.22, "c": 7.901}, "sites": [["Sc", "1a", 0, 0, 0], ["Zr", "2d", "1/3", "2/3", 0.3326], ["N", "1b", 0, 0, 0.5], ["N", "2d", "1/3", "2/3", 0.8352]], "relaxed_in": "r²SCAN", "starting_structure": "a calculated one from the Open Quantum Materials Database", "slab": {"atoms": 30, "thickness_A": 13.1, "surface_cell": {"a": 3.22, "b": 8.53, "gamma": 79.1}}}, "values": {"mean_surface_energy_J_per_m2": 2.11, "work_function_eV": [3.04, 3.14], "mean_tensile_surface_stress_averaged_over_directions_N_per_m": 1.4, "outer_atoms_move_out_from_slab_middle_A": [{"N": -0.19}, {"Zr": -0.15}]}, "ground_state": {"method": "r²SCAN", "program": "dft", "energy_above_hull_meV_per_atom": 12, "magnetic_order": "none"}, "notes_on_the_results": {"notes": ["The cut breaks 18.5 Zr–N (2.28 Å), 18.5 Zr–Zr (3.22 to 3.23 Å), 14.8 Sc–Zr (3.22 Å), 7.4 Sc–N (2.27 Å) and 7.4 Sc–Sc (3.22 Å) bonds per nm², for the two new faces together.", "Another cut of this face gives 2.17 J/m².", "Another cut of this face gives 2.01 J/m².", "The remaining notes are on the crystal's structure and ground state.", "Another structure of this formula, one from Alexandria in space group Immm, lies 10 meV per atom below the crystal."]}, "run_times": {"this_property": ["The learned potential PET-OMat, first guess at the structure, which DFT may not use (6 atoms): 9 s on 4 vCPUs (Intel Xeon).", "The learned potential PET-OMat, screening and relaxations of candidate slabs, 3 runs (at most 112 atoms): from 30 s (1 face) to 2.1 min (14 faces) on 16 vCPUs, summing to 3.3 min.", "r²SCAN relaxation in a fixed cell, 6 runs (cell with vacuum): from 10 s (12 atoms, 144 k-points, 6 steps) to 3.2 min (30 atoms, 60 k-points, 7 steps) on 16 vCPUs, summing to 6.4 min.", "r²SCAN single point, 7 runs: from 24 s (30 atoms, 102 k-points, cell with vacuum) to 2.1 min (30 atoms, 119 k-points, cell with vacuum) on 16 vCPUs, summing to 6.4 min.", "r²SCAN single point, 4 runs: from 18 s (6 atoms, 2,601 k-points) to 1.7 min (6 atoms, 2,975 k-points) on 4 vCPUs (Intel Xeon), summing to 4.2 min.", "Together these used 4.6 vCPU-hours.", "These runs were for 6 cuts of its faces together."]}}